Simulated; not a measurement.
{"film": "amorphous TiO₂", "guest": "Y", "method": "Plane-wave PAW DFT in our DFT code, at Γ, in fixed periodic cells with one added atom of the guest. Many starts were proposed by a learned potential, and r²SCAN found every structure here, with a cutoff of 330 eV, coarse grids and a held total spin. Energies are single points at those structures, with a free spin and the program's search for lower electronic states, in r²SCAN, r²SCAN+rVV10 and PBEsol at 570 eV, and in HSE06 and DD-PBE0 at 510 eV. (The cutoffs are smooth, and the program's warnings quote their upper ends, 10% higher.) Another method may prefer another site, spin or path than r²SCAN's. DD-PBE0 is PBE0 with 1/ε∞ of exact exchange, here 0.18. A full shell with a wide gap was tested for a magnetic state only in r²SCAN. There is no spin–orbit coupling, and no thermal or zero-point term. A cell's highest filled and lowest empty Kohn–Sham levels are given where they lie at the guest, shifted for its images, which can put them outside the gap.", "cells": "The film is modelled by 6 periodic cells, with no surface, which were chosen from 8 for a low energy and a wide gap. First the learned potential PET-MAD-S 1.6 quenched them from the melt at a median rate of about 50 K/ps, with springs to keep hot anions from pairing. r²SCAN, in an earlier build of our DFT code, then aged each by keeping whichever of over 100 local disturbances lowered it, and r²SCAN+rVV10 relaxed it to zero stress. This record uses 3 of them.", "check_against_measurements": "We found no measured energy of solution or charge level to check these against. Ten ions' bonds in silica, two silicate glasses and As₂Se₃ were a mean of 3.7% from those in X-ray absorption, and mostly too long, which missed our mark of 3%. The measured ions have compensating charges nearby, which these lack, and six are in a glass of another composition.", "known_errors": "Cells scatter by a median 0.14 eV, and in 10 trials another seed's first search moved the stablest energy by a mean of 0.15 eV (each about 6% of a typical one), and at worst by 0.65 eV. In cells four times as large, 9 energies at charge +1 moved by a mean of 0.02 eV (about 1%), 16 at +2 by 0.10 eV (2%), and 10 at higher charges by 0.25 eV (5%), and at worst by 0.53 eV. About a tenth of charged sites have a potential that is centred away from the guest, and can be further off. VASP's r²SCAN, at the same structures, differed from 21 energies of solution by a mean of 0.04 eV (1.5%). A search twice as hard found a site over 0.1 eV lower for 16 of 81 charges, and ended that much higher for 3. Real films have rarer and deeper sites, and other defects, than a few small cells do, and their density may differ.", "film_alone": {"atoms_in_a_cell": {"O": 72, "Ti": 36}, "density_g_per_cm3": 3.83, "r²SCAN_permittivity_at_Γ_as_a_median_of_three_cells": {"static": 33.0, "optical": 5.44}, "gap_at_Γ_eV": {"r²SCAN": 3.01, "r²SCAN+rVV10": 3.01, "PBEsol": 2.63, "HSE06": 4.2, "DD-PBE0": 4.3}}, "definitions": "An energy of solution is that of moving one atom from its own crystal (hcp Y, relaxed in each semilocal method on a dense mesh), or from the vacuum, to the lowest site found in a cell. Any electrons go to or from the middle of that method's gap. A real contact sets another Fermi level, and each eV higher adds the charge × 1 eV, so a negative energy needn't mean that the metal dissolves. A charge is the whole cell's, and needn't be the guest's oxidation state. Its images are corrected by Kumagai and Oba's scheme. Charges from 0 to +3 were tried. A learned potential relaxed over 100 starts in a cell, in its voids and its bonds, and at each charge r²SCAN relaxed the lowest few and some others. In cell 1 r²SCAN also started from low sites found there for Rh, Mo and Fe. In cell 2 r²SCAN also started from low sites found there for In, Au and La. In cell 3 r²SCAN also started from low sites found there for Au, Cr and In. The guest replaces no atom, so a slow reaction with the film could end lower. A charge has values only if r²SCAN leaves no loose electron, hole or spin in the film in at least half of the cells, though the film's own bonds may take up or give a pair of electrons. A level under 0 or over the gap lies in a band. Two of the film's atoms count as bonded up to 0.33 Å over their covalent radii's sum, unless both are Si, Ge, B or P and they share two or more N, O or C neighbours. A bond is listed as broken or made only if their distance also changes by over 0.5 Å, and a metal's contacts with metals, Si or Ge aren't listed.", "stablest_charge_at_mid-gap": {"r²SCAN": "+3", "r²SCAN+rVV10": "+3", "PBEsol": "+3", "HSE06": "+3", "DD-PBE0": "+3"}, "its_mean_energy_of_solution_eV": {"from_its_crystal": {"r²SCAN": -9.49, "r²SCAN+rVV10": -9.71, "PBEsol": -8.88}, "from_the_free_atom": {"r²SCAN": -13.6, "r²SCAN+rVV10": -14.04, "PBEsol": -13.49, "HSE06": -13.75, "DD-PBE0": -13.44}}, "references'_moments_μB": {"the_free_atom": 1.0, "an_atom_of_its_crystal": {"r²SCAN": 0.7, "r²SCAN+rVV10": 0.6, "PBEsol": 0.0}}, "methods_agree_on": {"the_sign_from_its_crystal": true, "the_sign_from_the_free_atom": true}, "by_charge": {"+3": {"mean_from_its_crystal_eV": {"r²SCAN": -9.49, "r²SCAN+rVV10": -9.71, "PBEsol": -8.88}, "mean_from_the_free_atom_eV": {"r²SCAN": -13.6, "r²SCAN+rVV10": -14.04, "PBEsol": -13.49, "HSE06": -13.75, "DD-PBE0": -13.44}, "r²SCAN_lowest_sites": {"cell 1": {"from_its_crystal_eV": -8.86, "charge_correction_in_that_eV": 0.58, "film's_bonds_changed": {"broken": {"Ti–O": 4}, "made": {"Ti–O": 3}}, "neighbours_Å": "O 2.19, O 2.20, O 2.22, O 2.24, O 2.69, O 2.70", "guest's_Bader_charge_e": 2.32, "cell's_moment_μB": 0, "atoms_within_3.6_Å_of_the_guest_xyz": "O -0.44 1.92 0.96; O -0.57 -0.94 -1.91; O 0.54 -1.28 1.72; O 1.96 1.08 0.16; O -1.43 1.82 -1.38; O -2.64 0.34 0.45; O -1.90 -1.29 2.25; Ti -2.27 2.36 0.31; O 2.77 -0.71 -1.63; Ti 1.02 3.05 0.87; Ti -1.52 0.55 -2.95; O 0.79 0.81 3.19; Ti -0.28 -0.84 3.39; O 0.84 3.25 -1.06; O 0.12 1.46 -3.20"}, "cell 2": {"from_its_crystal_eV": -9.82, "charge_correction_in_that_eV": 0.31, "film's_bonds_changed": {"broken": {"Ti–O": 14}, "made": {"Ti–O": 13}}, "neighbours_Å": "O 2.22, O 2.30, O 2.30, O 2.30, O 2.36, O 2.44, O 2.46, O 2.93", "guest's_Bader_charge_e": 2.3, "cell's_moment_μB": 0, "atoms_within_3.6_Å_of_the_guest_xyz": "O 1.65 0.64 -1.34; O 0.83 1.17 1.79; O -1.87 -1.25 -0.47; O 1.33 -1.82 0.47; O -1.34 0.91 -1.72; O 0.23 2.42 -0.25; O 0.36 -1.62 -1.81; O -2.50 1.50 0.28; Ti -3.18 0.14 -0.85; Ti -1.50 2.79 -0.94; Ti 2.30 -0.95 -2.20; Ti -1.32 -1.71 -2.55; Ti 2.16 2.41 -0.93; Ti 0.33 3.15 1.62; Ti 2.23 0.51 2.77"}, "cell 3": {"from_its_crystal_eV": -9.8, "charge_correction_in_that_eV": 0.52, "film's_bonds_changed": {"broken": {"Ti–O": 11}, "made": {"Ti–O": 12}}, "neighbours_Å": "O 2.28, O 2.30, O 2.35, O 2.39, O 2.39, O 2.39, O 2.60, O 3.12", "guest's_Bader_charge_e": 2.33, "cell's_moment_μB": 0, "atoms_within_3.6_Å_of_the_guest_xyz": "O 1.58 0.03 1.64; O 1.29 1.66 -0.92; O -1.39 -0.54 1.82; O -1.61 1.67 0.56; O 1.61 -1.66 -0.59; O -0.69 -1.44 -1.78; O -1.16 1.02 -2.09; O 1.19 -0.03 -2.89; O 0.32 -2.27 2.21; O -3.16 -0.51 -0.45; Ti 1.09 -1.87 -2.41; Ti 0.42 1.87 -2.62; Ti -2.10 1.11 2.32; Ti -2.42 -0.29 -2.32; O -1.41 -3.25 -0.26"}}}}, "charges_with_no_value": {"0": "In r²SCAN an electron lies in the film, away from the guest, in most or all of the cells.", "+1": "In r²SCAN an electron lies in the film, away from the guest, in most or all of the cells.", "+2": "In r²SCAN an electron lies in the film, away from the guest, in most or all of the cells."}, "doubts": ["Some of these results are doubtful; see the notes after them."], "notes_on_the_results": {"doubts": ["At charge +3 in cell 2, the film ends 0.10 eV lower in r²SCAN once the guest is taken out again, and that gain isn't counted."]}, "run_times": ["the guest's starting places, by geometry alone, 3 runs: 20 s each on 4 vCPUs (Intel Xeon).", "relaxations with a learned potential, and not DFT, 24 runs (109 atoms): 7 to 25 s each on one shared H100.", "relaxations at each charge, in r²SCAN at the searches' cutoff, in our DFT code, 3 runs (109 atoms): 47 to 60 s each on one H100.", "relaxations at each charge, in r²SCAN at the searches' cutoff, in our DFT code, 5 runs (109 atoms): 1 to 225 s each on 4 vCPUs (AMD EPYC 9755).", "single points in r²SCAN, then r²SCAN+rVV10, then PBEsol, with the search for lower states, in our DFT code, 6 runs (108 to 109 atoms): 77 to 160 s each on 8 vCPUs (AMD EPYC, AMD EPYC 9755).", "single points in HSE06, then DD-PBE0, with the search for lower states, in our DFT code, 3 runs (108 atoms): 14 to 15 s each on one H200.", "relaxations of the film with the guest taken out, in r²SCAN at the searches' cutoff, in our DFT code, 3 runs (108 atoms): 53 to 156 s each on 4 vCPUs (AMD EPYC 9755).", "single points in HSE06, then DD-PBE0, with the search for lower states, in our DFT code, 3 runs (109 atoms): 16 to 18 s each on one H100.", "single points in r²SCAN, with the search for lower states, in our DFT code, 2 runs (108 atoms): 60 to 98 s each on 8 vCPUs (AMD EPYC 9755).", "the free atom in r²SCAN, in our DFT code (1 atoms): 145 s on 8 vCPUs (AMD EPYC).", "the free atom in r²SCAN+rVV10, in our DFT code (1 atoms): 207 s on 8 vCPUs (AMD EPYC).", "the free atom in PBEsol, in our DFT code (1 atoms): 84 s on 8 vCPUs (AMD EPYC).", "the free atom in HSE06, in our DFT code (1 atoms): 171 s on 8 vCPUs (AMD EPYC).", "the free atom in DD-PBE0, in our DFT code (1 atoms): 85 s on 8 vCPUs (AMD EPYC).", "the guest's own crystal, relaxed in r²SCAN, in our DFT code (2 atoms): 64 s on 8 vCPUs (AMD EPYC).", "the guest's own crystal, relaxed in r²SCAN+rVV10, in our DFT code (2 atoms): 63 s on 8 vCPUs (AMD EPYC).", "the guest's own crystal, relaxed in PBEsol, in our DFT code (2 atoms): 26 s on 8 vCPUs (AMD EPYC)."]}